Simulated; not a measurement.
{"material": "amorphous SiO₂/largely crystalline HfO₂ with an oxide layer of 50% Sr and 50% Y", "family": "dipole layers between amorphous silica and largely crystalline hafnia", "design": {"dopant": "Sr", "codopant": "Y", "share": 50}, "added_cations_1e14_per_cm2": {"Sr": 3.63, "Y": 3.63}, "method": "Learned potentials made this structure. NEP89 quenched the two films, and PET-MAD relaxed them, and then, with every mass set to 25 u, melted the middle of the stack at 5000 K, held it at 3200 K for 4.5 ps, cooled it to 1400 K in 9 ps and then to 100 K, and relaxed it. r²SCAN at 500 eV (PAW, Γ point, dipole correction) then relaxed it for up to 12 steps, towards 0.12 eV/Å. Atoms tagged 0 stayed where the potentials put them, and those tagged 2 moved as one body. The undoped stacks' and crystalline oxides' values were calculated beforehand in the DFT code, with the same PAW files. A threshold shift is the vacuum step of a blank, which is the same stack with a layer of HfO₂, less this stack's.", "check_against_measurements": "This method missed its check: for six elements, differences between mean shifts were 0.32 V off, where 0.25 was allowed and predicting no change gives 0.44. That supports a large change's direction, and not its size. The other quantities are unchecked. Measured with Sr alone, in other stacks: the most negative of five caps of unknown dose (Kirsch et al., Applied Physics Letters, 2008), whose shifts were 0.25 to 0.6 V in size (Sivasubramani et al., VLSI Symposium 2007). Measured with Y alone, in other stacks: −0.14 V for 0.1 nm of its oxide, and −0.22 V for 0.7 nm (Zheng et al., IEEE Transactions on Electron Devices, 2022).", "limits": "There is no silicon channel, gate metal or fixed charge, and the layer was put at the interface by hand. The potentials have no explicit long-range electrostatics. PET-MAD's energies favour large dipoles more than r²SCAN's do, so it probably exaggerates differences between layers. The slab's free faces can set its gap. The melt's height is fixed by an assumed volume for each oxide, which the added thickness mostly repeats.", "note": "This is one small glass. Its step scatters from glass to glass by 0.6 to 1.2 V, depending on the layer, so only the mean of many is a prediction. A state's shares are as the DFT code divides it among the atoms, and another division would give other shares.", "zero_of_the_shifts": "The blank only adds HfO₂ to HfO₂, which should shift nothing, yet its vacuum step lies 0.26 ± 0.05 V from that of the stack with no layer, for an unknown cause. So the zero of these shifts is unsure by about that much, and those from the blank were mostly more negative than the measured ones.", "threshold_shift_of_all_cells_V": {"mean": -0.611, "standard_error": 0.078, "cells": 128, "mean_from_the_stack_with_no_layer": -0.346}, "r2SCAN": {"vacuum_step_hafnia_less_silica_eV": -1.349, "slab_gap_eV": 3.562, "highest_filled_state_shares": {"O": 0.95, "Si": 0.02, "Hf": 0.01, "Y": 0.01, "Sr": 0.01}, "lowest_empty_state_shares": {"O": 0.49, "Si": 0.0, "Hf": 0.51, "Y": 0.0, "Sr": 0.0}, "threshold_shift_V": 0.381, "largest_force_left_eV_per_angstrom": 0.583, "dopants": {"Sr": {"effective_coordination_number": 5.92, "oxygen_bond_angstrom": 2.615, "share_of_its_oxygens_on_Si": 0.7, "share_of_its_oxygens_on_Hf": 0.48}, "Y": {"effective_coordination_number": 5.51, "oxygen_bond_angstrom": 2.294, "share_of_its_oxygens_on_Si": 0.43, "share_of_its_oxygens_on_Hf": 0.57}}, "Si_O_Si_bridges": 39, "oxygens_on_one_Si": 18, "O_O_bonds": 0}, "structure_from_the_learned_potentials": {"cell_angstrom": [10.5, 10.5, 29.0], "elements": "O O O Si O O Si O O Si Si Si O O Si Si O Si O Si O Si Si Si O O Si O Si O O O Si Si O O Si O O Si O O Si O O O O O O O O O O Si O Si Si O O Si O O O O O O O O Si O O O O Hf Hf O O O O O O O O Hf Hf O O Hf O O O Hf O O O O Hf Hf O O O O Hf O Hf O O O Hf O Hf Hf O O O O O Hf Hf Hf O O O Hf Hf O O Hf O Hf O O O Hf O Hf O O O O Hf O Hf O Y O O Sr Y Y O Sr O O Sr O Y O O O Sr O", "tags": "011011110011110001000010000011011101011110111101000011001110011110001010212112212221211212111111112222111222212212111221122122111222221121122211111111111111111111", "positions_angstrom": [[9.99, 1.163, 5.396], [9.936, 4.515, 12.052], [0.309, 0.367, 19.007], [6.334, 0.602, 7.186], [0.032, 8.527, 9.33], [10.071, 7.026, 11.894], [0.521, 5.756, 11.88], [0.736, 8.682, 14.265], [8.33, 4.993, 7.889], [7.31, 4.896, 9.153], [10.462, 1.46, 9.214], [4.331, 8.856, 9.838], [6.879, 0.658, 11.139], [10.499, 2.706, 10.249], [10.016, 8.405, 7.777], [2.273, 7.023, 7.006], [2.165, 5.665, 6.108], [6.836, 7.573, 10.923], [5.89, 4.426, 8.472], [10.462, 2.546, 6.185], [2.137, 4.033, 8.178], [7.879, 7.685, 5.963], [4.492, 3.856, 11.291], [8.198, 4.75, 6.272], [9.816, 9.944, 7.276], [5.176, 10.099, 6.634], [4.969, 8.501, 6.856], [7.59, 0.715, 6.168], [9.285, 3.312, 11.137], [7.107, 6.321, 9.918], [8.616, 7.689, 7.4], [5.537, 4.722, 12.152], [4.11, 0.22, 16.589], [1.738, 9.459, 13.169], [2.608, 6.528, 8.531], [8.045, 3.898, 10.22], [9.007, 10.452, 5.951], [3.106, 8.711, 13.021], [3.765, 4.841, 10.193], [7.719, 10.43, 9.967], [8.156, 7.628, 17.361], [3.49, 7.952, 6.412], [7.579, 7.262, 15.814], [7.786, 8.864, 10.444], [9.143, 0.627, 9.723], [5.098, 2.539, 10.51], [8.546, 9.016, 5.199], [1.708, 0.553, 13.542], [6.987, 0.029, 8.551], [0.841, 7.789, 7.055], [8.214, 6.169, 5.429], [1.482, 3.083, 5.825], [8.96, 7.211, 14.899], [5.284, 1.053, 11.13], [6.249, 7.796, 6.118], [5.566, 3.624, 7.073], [2.418, 5.151, 9.367], [5.207, 7.955, 10.911], [1.179, 0.403, 9.455], [2.477, 4.132, 6.593], [10.492, 2.224, 7.768], [1.536, 5.871, 13.156], [4.614, 10.428, 10.139], [2.7, 8.769, 9.922], [3.311, 3.338, 12.257], [5.664, 2.043, 7.386], [4.088, 3.887, 6.445], [4.992, 8.235, 8.445], [1.196, 9.393, 10.111], [6.736, 4.058, 6.025], [1.255, 5.43, 10.453], [9.41, 3.754, 5.842], [3.371, 0.318, 21.787], [2.208, 0.393, 19.4], [1.958, 5.575, 22.272], [0.819, 9.458, 11.713], [2.086, 9.01, 20.159], [8.579, 2.076, 23.751], [8.581, 9.072, 23.753], [4.656, 9.035, 19.03], [0.843, 0.325, 21.987], [6.094, 3.826, 21.987], [0.521, 9.076, 23.799], [1.698, 3.324, 16.156], [9.875, 0.324, 23.379], [3.533, 6.463, 19.08], [6.688, 5.934, 15.519], [1.959, 9.074, 22.272], [8.968, 10.443, 14.34], [8.58, 5.576, 23.754], [2.318, 2.248, 20.089], [8.388, 6.897, 19.233], [2.814, 4.037, 17.692], [4.124, 0.865, 15.141], [8.69, 5.092, 18.424], [5.633, 0.39, 17.147], [6.473, 9.167, 17.8], [9.112, 3.621, 16.818], [8.622, 7.319, 21.794], [3.329, 9.072, 23.745], [8.623, 0.32, 21.796], [0.521, 2.076, 23.8], [3.668, 7.433, 17.173], [9.038, 2.594, 18.596], [5.172, 7.358, 19.901], [6.095, 0.327, 21.986], [3.37, 3.822, 21.789], [0.842, 3.825, 21.984], [4.622, 7.325, 23.374], [1.628, 7.604, 17.444], [7.211, 9.076, 22.279], [1.957, 2.076, 22.271], [10.102, 7.73, 19.414], [5.769, 2.075, 23.8], [6.87, 5.728, 20.173], [6.744, 8.696, 15.721], [0.321, 4.793, 16.259], [4.622, 0.324, 23.372], [9.875, 3.824, 23.378], [3.184, 4.085, 19.595], [8.15, 10.313, 18.115], [0.844, 7.324, 21.986], [6.096, 7.326, 21.988], [7.178, 3.787, 19.228], [4.622, 3.824, 23.373], [5.769, 5.574, 23.801], [3.365, 6.253, 15.655], [3.192, 2.038, 13.729], [1.415, 2.966, 14.231], [7.209, 2.076, 22.278], [3.328, 2.073, 23.742], [3.33, 5.576, 23.743], [0.522, 5.574, 23.798], [9.875, 7.324, 23.378], [3.882, 9.14, 16.337], [1.462, 7.25, 19.439], [3.372, 7.32, 21.787], [7.228, 1.988, 20.196], [7.042, 8.452, 19.805], [8.62, 3.823, 21.796], [7.21, 5.576, 22.28], [5.769, 9.077, 23.8], [8.895, 0.902, 19.529], [1.681, 5.39, 20.202], [9.995, 1.849, 13.979], [2.928, 0.763, 17.588], [8.747, 2.336, 12.269], [10.093, 9.856, 16.571], [9.184, 8.535, 13.048], [1.045, 6.618, 15.139], [8.525, 3.204, 14.991], [4.052, 6.593, 13.035], [3.709, 3.356, 15.318], [6.962, 3.537, 17.252], [7.657, 4.955, 13.335], [0.109, 2.102, 16.429], [5.051, 4.464, 16.653], [5.635, 7.033, 17.866], [4.808, 1.046, 12.664], [7.226, 7.368, 12.47], [6.513, 0.468, 14.509], [5.11, 4.013, 19.048]]}, "structure_after_r2SCAN": {"cell_angstrom": [10.5, 10.5, 29.0], "elements": "O O O Si O O Si O O Si Si Si O O Si Si O Si O Si O Si Si Si O O Si O Si O O O Si Si O O Si O O Si O O Si O O O O O O O O O O Si O Si Si O O Si O O O O O O O O Si O O O O Hf Hf O O O O O O O O Hf Hf O O Hf O O O Hf O O O O Hf Hf O O O O Hf O Hf O O O Hf O Hf Hf O O O O O Hf Hf Hf O O O Hf Hf O O Hf O Hf O O O Hf O Hf O O O O Hf O Hf O Y O O Sr Y Y O Sr O O Sr O Y O O O Sr O", "tags": "011011110011110001000010000011011101011110111101000011001110011110001010212112212221211212111111112222111222212212111221122122111222221121122211111111111111111111", "positions_angstrom": [[9.99, 1.163, 5.396], [9.85, 4.496, 11.964], [-0.243, 0.006, 18.63], [6.334, 0.602, 7.186], [-0.017, 8.486, 9.33], [10.177, 6.952, 12.188], [0.534, 5.633, 11.845], [0.448, 8.722, 14.187], [8.33, 4.993, 7.889], [7.31, 4.896, 9.153], [10.454, 1.427, 9.192], [4.281, 8.843, 9.816], [6.85, 0.645, 11.112], [10.493, 2.672, 10.22], [10.016, 8.405, 7.777], [2.273, 7.023, 7.006], [2.165, 5.665, 6.108], [6.737, 7.54, 10.875], [5.89, 4.426, 8.472], [10.462, 2.546, 6.185], [2.137, 4.033, 8.178], [7.879, 7.685, 5.963], [4.326, 3.732, 11.184], [8.198, 4.75, 6.272], [9.816, 9.944, 7.276], [5.176, 10.099, 6.634], [4.969, 8.501, 6.856], [7.59, 0.715, 6.168], [9.269, 3.259, 11.088], [7.065, 6.326, 9.865], [8.616, 7.689, 7.4], [5.282, 4.52, 12.202], [3.77, -0.031, 16.342], [1.535, 9.361, 13.099], [2.608, 6.528, 8.531], [8.002, 3.878, 10.216], [9.007, 10.452, 5.951], [2.838, 8.489, 12.994], [3.728, 4.853, 10.152], [7.705, 10.414, 9.965], [7.587, 7.233, 17.113], [3.49, 7.952, 6.412], [7.216, 7.122, 15.488], [7.738, 8.841, 10.486], [9.143, 0.583, 9.726], [5.1, 2.506, 10.401], [8.546, 9.016, 5.199], [1.566, 0.44, 13.452], [6.987, 0.029, 8.551], [0.841, 7.789, 7.055], [8.214, 6.169, 5.429], [1.482, 3.083, 5.825], [8.696, 7.217, 14.773], [5.261, 1.043, 11.081], [6.249, 7.796, 6.118], [5.566, 3.624, 7.073], [2.379, 5.154, 9.345], [5.133, 7.937, 10.898], [1.168, 0.368, 9.4], [2.477, 4.132, 6.593], [10.492, 2.224, 7.768], [1.627, 5.574, 13.043], [4.579, 10.41, 10.109], [2.656, 8.757, 9.894], [3.047, 3.034, 11.857], [5.664, 2.043, 7.386], [4.088, 3.887, 6.445], [4.992, 8.235, 8.445], [1.151, 9.369, 10.074], [6.736, 4.058, 6.025], [1.151, 5.441, 10.352], [9.41, 3.754, 5.842], [2.751, -0.105, 21.391], [1.648, -0.017, 19.041], [1.338, 5.152, 21.876], [0.679, 9.425, 11.631], [1.492, 8.6, 19.795], [7.959, 1.653, 23.355], [7.961, 8.649, 23.356], [4.081, 8.573, 18.655], [0.223, -0.098, 21.59], [5.474, 3.404, 21.591], [-0.099, 8.653, 23.402], [1.34, 3.555, 15.628], [9.255, -0.098, 22.983], [2.919, 6.137, 18.688], [6.314, 5.856, 15.038], [1.339, 8.652, 21.876], [8.664, 10.277, 14.224], [7.96, 5.154, 23.358], [1.735, 1.846, 19.704], [7.866, 6.566, 18.989], [2.384, 3.673, 17.312], [3.854, 0.834, 15.031], [8.295, 4.752, 18.269], [5.201, 0.186, 17.096], [5.909, 8.833, 17.482], [8.768, 3.463, 16.556], [8.002, 6.896, 21.398], [2.709, 8.65, 23.349], [8.003, -0.103, 21.4], [-0.099, 1.653, 23.404], [3.116, 7.324, 16.927], [8.472, 2.214, 18.149], [4.61, 6.871, 19.518], [5.475, -0.096, 21.59], [2.75, 3.399, 21.392], [0.222, 3.402, 21.588], [4.003, 6.902, 22.977], [1.084, 7.493, 17.114], [6.591, 8.653, 21.883], [1.337, 1.653, 21.875], [9.562, 7.45, 19.044], [5.149, 1.652, 23.404], [6.288, 5.351, 19.795], [6.455, 8.577, 15.452], [-0.214, 4.858, 15.823], [4.002, -0.099, 22.976], [9.255, 3.401, 22.982], [2.622, 3.653, 19.217], [7.626, 9.9, 17.858], [0.224, 6.901, 21.59], [5.476, 6.904, 21.592], [6.662, 3.429, 18.862], [4.003, 3.402, 22.977], [5.149, 5.152, 23.405], [2.828, 6.034, 15.492], [2.982, 1.955, 13.5], [1.122, 2.849, 13.802], [6.589, 1.653, 21.882], [2.708, 1.65, 23.346], [2.71, 5.153, 23.347], [-0.098, 5.151, 23.402], [9.255, 6.901, 22.982], [3.836, 8.87, 15.983], [0.891, 6.859, 19.064], [2.752, 6.898, 21.391], [6.669, 1.614, 19.804], [6.428, 8.057, 19.486], [8.0, 3.4, 21.4], [6.59, 5.153, 21.884], [5.149, 8.654, 23.404], [8.362, 0.561, 19.17], [1.109, 4.97, 19.798], [9.824, 1.603, 13.903], [2.46, 0.179, 17.289], [8.686, 2.29, 12.197], [9.548, 9.208, 16.414], [8.918, 8.532, 12.885], [0.657, 6.611, 14.71], [8.096, 2.825, 14.83], [4.094, 6.524, 13.18], [3.416, 3.392, 14.892], [6.504, 3.445, 16.895], [7.457, 4.692, 13.128], [-0.089, 2.254, 16.145], [4.601, 4.42, 16.424], [5.045, 6.597, 17.46], [4.769, 1.058, 12.612], [7.126, 7.21, 12.387], [6.397, 0.748, 14.612], [4.581, 3.697, 18.755]]}, "run_times": ["melt and quench of 2 cells with the learned potential PET-MAD, 64 runs (162 atoms): 1,998 to 7,492 s each on 4 vCPUs (AMD EPYC, Intel Xeon).", "r²SCAN relaxation, 128 runs (162 atoms): 122 to 1,138 s each on 16 vCPUs (AMD EPYC, Intel Xeon).", "HSE06 single point, 4 runs (162 atoms): 464 to 1,174 s each on 16 vCPUs (AMD EPYC, Intel Xeon)."]}